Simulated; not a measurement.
{"material": "PbSnO₃/KTaO₃ on PrScO₃(001)", "family": "junctions of perovskite oxides", "design": {"substrate": "PrScO3", "face": "001", "first": "PbSnO3", "second": "KTaO3"}, "junction": "PbSnO₃/KTaO₃ on PrScO₃(001)", "structure": "perovskite", "substrate": "PrScO₃", "face": "(001)", "method": {"program": "dft", "version": "0.2.0 for most permittivities and relaxations of superlattices", "settings": "PAW at 520 eV. Each layer is relaxed in r²SCAN as a strained bulk crystal. Its band edges are those of a dielectric-dependent hybrid, which is PBE0 with its share of exact exchange set once to the inverse of the layer's electronic permittivity in r²SCAN. r²SCAN adds the shifts from a finer k-mesh and from spin–orbit coupling. The potentials at the atoms of an r²SCAN superlattice line up the two layers, whose middles are held while the interfaces relax, and the barriers are the mean of its two interfaces'."}, "check_against_measurements": {"summary": "The barrier for holes was compared with five measured junctions (Schafranek et al., 2011; Treske et al., 2015; Baniecki et al., 2017; Kim et al., 2019; Hoffmann et al., 2026), which are too few for a verdict. Two of the five are photoemission values that their authors think 0.3 and 0.4 eV too small, and two more junctions were left out since laboratories disagree. Its mean error was 0.58 eV in a value, more than the measured values' mean size of 0.34 eV, and 0.43 eV in a change between two junctions, which beats predicting no change (0.73 eV) only through one of the five. Two barriers calculated as 1.1 eV were measured as 0.16 and 0.30 eV, and one calculated as −0.54 eV as 0.15 eV. HSE06, which hadn't been chosen beforehand, did better on the same five, with 0.37 eV in a value and 0.16 eV in a change. The barrier for electrons did worse than predicting no change, with a mean error of 1.2 eV on six junctions, whose values were derived from valence offsets and gaps, or from tunnelling fits that their authors call underestimates (Kim et al., 2017 and 2019; Cho et al., 2021). Alloys and the gaps are unchecked.", "properties": {"barrier for holes": {"bar": "missed, with too few cases, an error in a change of 0.43 eV, against a bar of 0.35 and 0.73 for predicting no change, and an error in a value of 0.58 eV, against a bar of 0.17", "least_change_taken_as_resolved": "0.75 eV"}}, "failed": {"barrier for electrons": "an error in a change of 0.83 eV, against a bar of 0.13 and 0.27 for predicting no change"}}, "warnings": "An alloy is one small ordered cell, the interfaces are undoped, and the atoms don't vibrate. Whether a layer could be grown, or would relax its strain, separate or take another structure, is untested. Each bulk layer keeps a centre of inversion, so a ferroelectric is calculated unpolarised. The superlattice's free planes can polarise. In five junctions with a titanate, barring their moves in the plane changed the r²SCAN line-up by up to 0.05 eV. Relaxed in the DFT code's r²SCAN, eleven alloys' lattice constants lay from 0.1% below to 0.8% above the interpolated ones, so an alloy's strains can be out by that much. Two B cations in equal amounts are in rock-salt order, whose gap may be far from a random alloy's. The layers share an AO plane at one interface and a BO₂ plane at the other, and the barriers are the mean of the two. Those planes leave no charge even where the cations' valences differ, so any electron gas is left out.", "definitions": "The barrier for electrons is the second layer's conduction edge less the first's, and that for holes is the first's valence edge less the second's. Of the four methods, the last is the result, and the only one that the check against measurements speaks of. The substrate only sets the lattice in the plane. Strain is positive under tension, against a lattice that in an alloy is interpolated linearly between calculated ones.", "barriers_from_the_first_layer_into_the_second_eV": {"r²SCAN": {"electrons": 0.02, "holes": 0.306}, "HSE06": {"electrons": 0.135, "holes": 0.452}, "dielectric-dependent hybrid": {"electrons": 0.229, "holes": 0.54}, "that hybrid with spin–orbit coupling": {"electrons": 0.119, "holes": 0.531}}, "calculated_alignment": "straddling (type I)", "layers": [{"material": "PbSnO₃", "is_an_ordered_model_of_an_alloy": false, "strains_along_the_cell_vectors_in_the_plane_percent": [-0.89, -0.89], "principal_strains_in_the_plane_percent": [-0.89, -0.89], "strain_along_the_growth_percent": 0.91, "mean_bonds_A": {"Sn–O": 2.063}, "mean_B_O_B_angles_degrees": {"in the plane": 158.8, "across the plane": 161.3}, "electronic_permittivity_r2scan": 5.58, "share_of_exact_exchange": 0.179, "orbitals_of_the_edges_r2scan": {"valence": {"O 2p": 0.786, "Pb 6s": 0.202, "Pb 6p": 0.005}, "conduction": {"O 2s": 0.126, "O 2p": 0.258, "Sn 5s": 0.563, "Pb 6s": 0.046, "Pb 6p": 0.008}}, "gap_eV": {"r²SCAN": 2.218, "HSE06": 2.903, "dielectric-dependent hybrid": 3.047, "that hybrid with spin–orbit coupling": 3.028}, "structure_before_relaxing_A": {"symbols": ["O", "O", "O", "O", "O", "O", "O", "O", "O", "O", "O", "O", "Sn", "Sn", "Sn", "Sn", "Pb", "Pb", "Pb", "Pb"], "cell": [[5.708, 0.0, 0.0], [0.0, 5.708, 0.0], [0.0, 0.0, 8.187581]], "positions": [[1.2843, 1.5697, -0.204701], [4.1383, 1.2843, 0.204701], [1.5697, 4.4237, -0.204701], [4.4237, 4.1383, 0.204701], [0.285384, 0.0, 2.046895], [2.568616, 2.854, 2.046895], [1.2843, 1.5697, 4.298492], [4.1383, 1.2843, 3.88909], [1.5697, 4.4237, 4.298492], [4.4237, 4.1383, 3.88909], [-0.285384, 0.0, 6.140686], [3.139384, 2.854, 6.140686], [0.0, 0.0, 0.0], [2.854, 2.854, 0.0], [0.0, 0.0, 4.093791], [2.854, 2.854, 4.093791], [2.854, 0.0, 2.046895], [0.0, 2.854, 2.046895], [2.854, 0.0, 6.140686], [0.0, 2.854, 6.140686]]}, "structure_after_relaxing_A": {"symbols": ["O", "O", "O", "O", "O", "O", "O", "O", "O", "O", "O", "O", "Sn", "Sn", "Sn", "Sn", "Pb", "Pb", "Pb", "Pb"], "cell": [[5.708, 0.0, 0.0], [0.0, 5.708, 0.0], [0.0, 0.0, 8.217787]], "positions": [[1.217461, 1.633133, 7.981324], [4.071461, 1.220867, 0.236463], [1.636539, 4.487133, 7.981324], [4.490539, 4.074867, 0.236463], [0.335128, 0.040196, 2.054447], [2.518872, 2.894196, 2.054447], [1.217461, 1.633133, 4.345356], [4.071461, 1.220867, 3.872431], [1.636539, 4.487133, 4.345356], [4.490539, 4.074867, 3.872431], [5.372872, -0.040196, 6.16334], [3.189128, 2.813804, 6.16334], [0.0, -0.0, -0.0], [2.854, 2.854, -0.0], [0.0, -0.0, 4.108893], [2.854, 2.854, 4.108893], [2.858887, -0.097074, 2.054447], [-0.004887, 2.756926, 2.054447], [2.849113, 0.097074, 6.16334], [0.004887, 2.951074, 6.16334]]}}, {"material": "KTaO₃", "is_an_ordered_model_of_an_alloy": false, "strains_along_the_cell_vectors_in_the_plane_percent": [1.15, 1.15], "principal_strains_in_the_plane_percent": [1.15, 1.15], "strain_along_the_growth_percent": -0.4, "mean_bonds_A": {"Ta–O": 2.008}, "mean_B_O_B_angles_degrees": {"in the plane": 180.0, "across the plane": 180.0}, "electronic_permittivity_r2scan": 4.95, "share_of_exact_exchange": 0.202, "orbitals_of_the_edges_r2scan": {"valence": {"O 2p": 1.0}, "conduction": {"Ta 5d": 1.0}}, "gap_eV": {"r²SCAN": 2.543, "HSE06": 3.49, "dielectric-dependent hybrid": 3.816, "that hybrid with spin–orbit coupling": 3.677}, "structure_before_relaxing_A": {"symbols": ["O", "O", "O", "O", "O", "O", "O", "O", "O", "O", "O", "O", "Ta", "Ta", "Ta", "Ta", "K", "K", "K", "K"], "cell": [[5.708, 0.0, 0.0], [0.0, 5.708, 0.0], [0.0, 0.0, 7.925352]], "positions": [[1.2843, 1.5697, -0.198144], [4.1383, 1.2843, 0.198144], [1.5697, 4.4237, -0.198144], [4.4237, 4.1383, 0.198144], [0.285385, 0.0, 1.981338], [2.568615, 2.854, 1.981338], [1.2843, 1.5697, 4.16082], [4.1383, 1.2843, 3.764532], [1.5697, 4.4237, 4.16082], [4.4237, 4.1383, 3.764532], [-0.285385, 0.0, 5.944014], [3.139385, 2.854, 5.944014], [0.0, 0.0, 0.0], [2.854, 2.854, 0.0], [0.0, 0.0, 3.962676], [2.854, 2.854, 3.962676], [2.854, 0.0, 1.981338], [0.0, 2.854, 1.981338], [2.854, 0.0, 5.944014], [0.0, 2.854, 5.944014]]}, "structure_after_relaxing_A": {"symbols": ["O", "O", "O", "O", "O", "O", "O", "O", "O", "O", "O", "O", "Ta", "Ta", "Ta", "Ta", "K", "K", "K", "K"], "cell": [[5.708, 0.0, 0.0], [0.0, 5.708, 0.0], [0.0, 0.0, 7.948226]], "positions": [[1.426995, 1.426994, 7.948016], [4.280995, 1.427006, 0.00021], [1.427005, 4.280994, 7.948016], [4.281005, 4.281006, 0.00021], [0.000312, 1.4e-05, 1.987057], [2.853688, 2.854014, 1.987057], [1.426995, 1.426994, 3.974323], [4.280995, 1.427006, 3.973903], [1.427005, 4.280994, 3.974323], [4.281005, 4.281006, 3.973903], [5.707688, -1.4e-05, 5.96117], [2.854312, 2.853986, 5.96117], [-0.0, -0.0, 0.0], [2.854, 2.854, 0.0], [-0.0, -0.0, 3.974113], [2.854, 2.854, 3.974113], [2.854032, -8.9e-05, 1.987057], [-3.2e-05, 2.853911, 1.987057], [2.853968, 8.9e-05, 5.96117], [3.2e-05, 2.854089, 5.96117]]}}], "superlattice": {"thicknesses_A": {"KTaO₃": 21.9, "PbSnO₃": 26.7}, "atoms_held": [1, 3, 6, 8, 11, 14, 17, 20, 23, 26, 29, 31, 34, 36, 39, 42, 45, 48, 51, 53, 56, 59, 63, 66, 70, 73, 76, 79, 82, 85, 89, 92, 95, 98, 102, 105, 108, 111, 115, 118], "structure_before_relaxing_A": {"symbols": ["O", "O", "O", "O", "O", "O", "O", "O", "O", "O", "O", "O", "O", "O", "O", "O", "O", "O", "O", "O", "O", "O", "O", "O", "O", "O", "O", "O", "O", "O", "O", "O", "O", "Ta", "Ta", "Ta", "Ta", "Ta", "Ta", "Ta", "Ta", "Ta", "Ta", "Ta", "K", "K", "K", "K", "K", "K", "K", "K", "K", "K", "K", "O", "O", "O", "O", "O", "O", "O", "O", "O", "O", "O", "O", "O", "O", "O", "O", "O", "O", "O", "O", "O", "O", "O", "O", "O", "O", "O", "O", "O", "O", "O", "O", "O", "O", "O", "O", "O", "O", "O", "Sn", "Sn", "Sn", "Sn", "Sn", "Sn", "Sn", "Sn", "Sn", "Sn", "Sn", "Sn", "Sn", "Pb", "Pb", "Pb", "Pb", "Pb", "Pb", "Pb", "Pb", "Pb", "Pb", "Pb", "Pb", "Pb"], "cell": [[5.708, 0.0, 0.0], [0.0, 5.708, 0.0], [0.0, 0.0, 48.565429]], "positions": [[1.426995, 1.426994, 48.565219], [1.426995, 1.426994, 7.948016], [1.426995, 1.426994, 15.896242], [4.280995, 1.427006, 7.948436], [4.280995, 1.427006, 15.896662], [1.427005, 4.280994, 48.565219], [1.427005, 4.280994, 7.948016], [1.427005, 4.280994, 15.896242], [4.281005, 4.281006, 7.948436], [4.281005, 4.281006, 15.896662], [0.000312, 1.4e-05, 1.987057], [0.000312, 1.4e-05, 9.935283], [0.000312, 1.4e-05, 17.883509], [2.853688, 2.854014, 1.987057], [2.853688, 2.854014, 9.935283], [2.853688, 2.854014, 17.883509], [1.426995, 1.426994, 3.974323], [1.426995, 1.426994, 11.922549], [1.426995, 1.426994, 19.870775], [4.280995, 1.427006, 3.973903], [4.280995, 1.427006, 11.922129], [4.280995, 1.427006, 19.870355], [1.427005, 4.280994, 3.974323], [1.427005, 4.280994, 11.922549], [1.427005, 4.280994, 19.870775], [4.281005, 4.281006, 3.973903], [4.281005, 4.281006, 11.922129], [4.281005, 4.281006, 19.870355], [5.707688, 5.707986, 5.96117], [5.707688, 5.707986, 13.909396], [2.854312, 2.853986, 5.96117], [2.854312, 2.853986, 13.909396], [2.854312, 2.853986, 21.857622], [0.0, 0.0, -0.0], [0.0, 0.0, 7.948226], [0.0, 0.0, 15.896452], [2.854, 2.854, 7.948226], [2.854, 2.854, 15.896452], [0.0, 0.0, 3.974113], [0.0, 0.0, 11.922339], [0.0, 0.0, 19.870565], [2.854, 2.854, 3.974113], [2.854, 2.854, 11.922339], [2.854, 2.854, 19.870565], [2.854032, 5.707911, 1.987057], [2.854032, 5.707911, 9.935283], [2.854032, 5.707911, 17.883509], [5.707968, 2.853911, 1.987057], [5.707968, 2.853911, 9.935283], [5.707968, 2.853911, 17.883509], [2.853968, 8.9e-05, 5.96117], [2.853968, 8.9e-05, 13.909396], [3.2e-05, 2.854089, 5.96117], [3.2e-05, 2.854089, 13.909396], [3.2e-05, 2.854089, 21.857622], [1.217461, 1.633133, 23.675605], [1.217461, 1.633133, 31.893392], [1.217461, 1.633133, 40.111179], [4.071461, 1.220867, 24.148531], [4.071461, 1.220867, 32.366318], [4.071461, 1.220867, 40.584105], [4.071461, 1.220867, 0.236463], [1.636539, 4.487133, 23.675605], [1.636539, 4.487133, 31.893392], [1.636539, 4.487133, 40.111179], [4.490539, 4.074867, 24.148531], [4.490539, 4.074867, 32.366318], [4.490539, 4.074867, 40.584105], [4.490539, 4.074867, 0.236463], [0.335128, 0.040196, 25.966515], [0.335128, 0.040196, 34.184302], [0.335128, 0.040196, 42.402089], [2.518872, 2.894196, 25.966515], [2.518872, 2.894196, 34.184302], [2.518872, 2.894196, 42.402089], [1.217461, 1.633133, 28.257424], [1.217461, 1.633133, 36.475211], [1.217461, 1.633133, 44.692998], [4.071461, 1.220867, 27.784499], [4.071461, 1.220867, 36.002286], [4.071461, 1.220867, 44.220073], [1.636539, 4.487133, 28.257424], [1.636539, 4.487133, 36.475211], [1.636539, 4.487133, 44.692998], [4.490539, 4.074867, 27.784499], [4.490539, 4.074867, 36.002286], [4.490539, 4.074867, 44.220073], [5.372872, 5.667804, 21.857621], [5.372872, 5.667804, 30.075408], [5.372872, 5.667804, 38.293195], [5.372872, 5.667804, 46.510982], [3.189128, 2.813804, 30.075408], [3.189128, 2.813804, 38.293195], [3.189128, 2.813804, 46.510982], [0.0, 0.0, 23.912068], [0.0, 0.0, 32.129855], [0.0, 0.0, 40.347642], [2.854, 2.854, 23.912068], [2.854, 2.854, 32.129855], [2.854, 2.854, 40.347642], [2.854, 2.854, 0.0], [0.0, 0.0, 28.020961], [0.0, 0.0, 36.238748], [0.0, 0.0, 44.456535], [2.854, 2.854, 28.020961], [2.854, 2.854, 36.238748], [2.854, 2.854, 44.456535], [2.858887, 5.610926, 25.966515], [2.858887, 5.610926, 34.184302], [2.858887, 5.610926, 42.402089], [5.703113, 2.756926, 25.966515], [5.703113, 2.756926, 34.184302], [5.703113, 2.756926, 42.402089], [2.849113, 0.097074, 21.857621], [2.849113, 0.097074, 30.075408], [2.849113, 0.097074, 38.293195], [2.849113, 0.097074, 46.510982], [0.004887, 2.951074, 30.075408], [0.004887, 2.951074, 38.293195], [0.004887, 2.951074, 46.510982]]}, "structure_after_relaxing_A": {"symbols": ["O", "O", "O", "O", "O", "O", "O", "O", "O", "O", "O", "O", "O", "O", "O", "O", "O", "O", "O", "O", "O", "O", "O", "O", "O", "O", "O", "O", "O", "O", "O", "O", "O", "Ta", "Ta", "Ta", "Ta", "Ta", "Ta", "Ta", "Ta", "Ta", "Ta", "Ta", "K", "K", "K", "K", "K", "K", "K", "K", "K", "K", "K", "O", "O", "O", "O", "O", "O", "O", "O", "O", "O", "O", "O", "O", "O", "O", "O", "O", "O", "O", "O", "O", "O", "O", "O", "O", "O", "O", "O", "O", "O", "O", "O", "O", "O", "O", "O", "O", "O", "O", "Sn", "Sn", "Sn", "Sn", "Sn", "Sn", "Sn", "Sn", "Sn", "Sn", "Sn", "Sn", "Sn", "Pb", "Pb", "Pb", "Pb", "Pb", "Pb", "Pb", "Pb", "Pb", "Pb", "Pb", "Pb", "Pb"], "cell": [[5.708, 0.0, 0.0], [0.0, 5.708, 0.0], [0.0, 0.0, 48.565429]], "positions": [[1.419943, 1.379117, 48.408223], [1.426995, 1.426994, 7.948016], [1.405817, 1.420929, 15.888579], [4.280995, 1.427006, 7.948436], [4.259019, 1.436481, 15.900805], [1.390092, 4.304273, 48.403014], [1.427005, 4.280994, 7.948016], [1.404689, 4.290022, 15.889014], [4.281005, 4.281006, 7.948436], [4.260067, 4.274591, 15.900411], [0.053483, -0.010492, 1.971382], [0.000312, 1.4e-05, 9.935283], [-0.001089, -0.00187, 17.881203], [2.805833, 2.84425, 2.029936], [2.853688, 2.854014, 9.935283], [2.810912, 2.851987, 17.877299], [1.415417, 1.405597, 3.996874], [1.426995, 1.426994, 11.922549], [1.411955, 1.411272, 19.896993], [4.294188, 1.404288, 3.965016], [4.280995, 1.427006, 11.922129], [4.264732, 1.430498, 19.81989], [1.430645, 4.271455, 4.000176], [1.427005, 4.280994, 11.922549], [1.415501, 4.28905, 19.89322], [4.280258, 4.267674, 3.967684], [4.281005, 4.281006, 11.922129], [4.257543, 4.279675, 19.821887], [5.700725, 5.700291, 5.964734], [5.707688, 5.707986, 13.909396], [2.861025, 2.843554, 5.967127], [2.854312, 2.853986, 13.909396], [2.932412, 2.82002, 21.823146], [-0.015533, 0.013546, 0.017126], [0.0, 0.0, 7.948226], [0.091713, -0.003262, 15.892861], [2.854, 2.854, 7.948226], [2.942981, 2.85094, 15.893418], [0.004899, 0.088703, 3.99148], [0.0, 0.0, 11.922339], [0.063631, 0.030098, 19.866999], [2.851756, 2.94827, 3.964196], [2.854, 2.854, 11.922339], [2.933626, 2.892227, 19.86251], [2.853596, 5.739205, 1.988637], [2.854032, 5.707911, 9.935283], [2.889821, 5.718688, 17.871969], [5.704024, 2.884454, 1.990481], [5.707968, 2.853911, 9.935283], [5.750195, 2.860928, 17.874041], [2.855791, 0.023996, 5.96792], [2.853968, 8.9e-05, 13.909396], [-0.000907, 2.877212, 5.967778], [3.2e-05, 2.854089, 13.909396], [0.025182, 2.883601, 21.872574], [1.27987, 1.573496, 23.809432], [1.217461, 1.633133, 31.893392], [1.213512, 1.636426, 40.135701], [4.058182, 1.189152, 23.977018], [4.071461, 1.220867, 32.366318], [4.066843, 1.216809, 40.573889], [4.334694, 1.418808, 0.008446], [1.680726, 4.516383, 23.754116], [1.636539, 4.487133, 31.893392], [1.639091, 4.490115, 40.12738], [4.47389, 4.087235, 24.078754], [4.490539, 4.074867, 32.366318], [4.495802, 4.068711, 40.570433], [4.301796, 4.324165, -0.009341], [0.286859, -0.049843, 25.969825], [0.335128, 0.040196, 34.184302], [0.310775, 0.029858, 42.404449], [2.561161, 2.964459, 25.970834], [2.518872, 2.894196, 34.184302], [2.542454, 2.895899, 42.402429], [1.194841, 1.66044, 28.19792], [1.217461, 1.633133, 36.475211], [1.172711, 1.670381, 44.631946], [4.052033, 1.202535, 27.817313], [4.071461, 1.220867, 36.002286], [4.025929, 1.163462, 44.295757], [1.657478, 4.508708, 28.233357], [1.636539, 4.487133, 36.475211], [1.688096, 4.530459, 44.640587], [4.526062, 4.041677, 27.826775], [4.490539, 4.074867, 36.002286], [4.543695, 4.012737, 44.323083], [5.569795, 5.697133, 21.823125], [5.381713, 5.669316, 30.076374], [5.372872, 5.667804, 38.293195], [5.520332, 5.681293, 46.520889], [3.179302, 2.811545, 30.078453], [3.189128, 2.813804, 38.293195], [3.102311, 2.763152, 46.498199], [0.014223, -0.011247, 23.905465], [0.0, 0.0, 32.129855], [-0.007757, -0.001361, 40.345294], [2.854593, 2.850629, 23.905324], [2.854, 2.854, 32.129855], [2.860633, 2.854276, 40.343879], [2.851621, 2.867874, -0.00199], [-0.008656, 0.005311, 28.020919], [0.0, 0.0, 36.238748], [0.007757, -0.007123, 44.463593], [2.865836, 2.852427, 28.025409], [2.854, 2.854, 36.238748], [2.843057, 2.848528, 44.455938], [2.804678, 5.58081, 25.938984], [2.858887, 5.610926, 34.184302], [2.829311, 5.610114, 42.405757], [5.741626, 2.812286, 25.96122], [5.703113, 2.756926, 34.184302], [5.725775, 2.75072, 42.406497], [2.883035, 0.092238, 22.010572], [2.859593, 0.098284, 30.071472], [2.849113, 0.097074, 38.293195], [2.87644, 0.096351, 46.527329], [0.002254, 2.955839, 30.064021], [0.004887, 2.951074, 38.293195], [-0.063241, 2.93012, 46.526699]]}}, "run_times": ["r²SCAN relaxation of a strained layer in the DFT code, 4 runs (20 atoms): 16 to 48 s each on 16 vCPUs (AMD EPYC, Intel Xeon).", "r²SCAN bands and permittivity of a strained layer in the DFT code, 2 runs (20 atoms): 43 to 63 s each on 16 vCPUs (AMD EPYC).", "r²SCAN, HSE06, dielectric-dependent hybrid and spin–orbit levels of a strained layer in the DFT code, 2 runs (20 atoms): 104 to 181 s each on 16 vCPUs (AMD EPYC).", "r²SCAN relaxation of the superlattice (120 atoms): 323 s on 16 vCPUs (Intel Xeon)."]}